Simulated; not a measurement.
{"formula": "C11H11F3N2O4S", "space_group": "P-1", "property": "electric field gradients and quadrupole couplings", "method": {"name": "r²SCAN+rVV10", "program": "dft", "known_error": "In our tests on 74 crystals, 83 quadrupole couplings of various elements lay typically 10% from the measured ones, and within 25% four times in five, though small ones can be far off."}, "notes": ["The gradients are for atoms at rest. Vzz is the tensor's principal value of largest size. A coupling is the size of eQVzz/h, for the isotope's tabulated quadrupole moment Q (Stone, IAEA, INDC(NDS)-0833, 2021). A site's number counts its element's sites in the structure's order.", "Our tests had no ²H, and no ¹⁴N in a molecule. Where water or a CH₃, NH₃ or NH₄ group turns, a measured coupling is an average, and can be far smaller.", "The remaining notes are on the crystal's structure and ground state.", "In a crystal of molecules, the gap in r²SCAN+rVV10 was typically 35 to 45% narrower than by G₀W₀ in our tests."], "caution": "Some of these results are doubtful; see the notes after them.", "values": {"sites": {"C1": {"Vzz_1e21_V_per_m2": 2.16, "asymmetry": 0.29}, "C2": {"Vzz_1e21_V_per_m2": -3.62, "asymmetry": 0.09}, "C3": {"Vzz_1e21_V_per_m2": 1.91, "asymmetry": 0.24}, "C4": {"Vzz_1e21_V_per_m2": -2.93, "asymmetry": 0.39}, "C5": {"Vzz_1e21_V_per_m2": 2.97, "asymmetry": 0.14}, "C6": {"Vzz_1e21_V_per_m2": 3.05, "asymmetry": 0.09}, "C7": {"Vzz_1e21_V_per_m2": 1.26, "asymmetry": 0.87}, "C8": {"Vzz_1e21_V_per_m2": 4.68, "asymmetry": 0.13}, "C9": {"Vzz_1e21_V_per_m2": -3.87, "asymmetry": 0.02}, "C10": {"Vzz_1e21_V_per_m2": -1.56, "asymmetry": 0.79}, "C11": {"Vzz_1e21_V_per_m2": -2.76, "asymmetry": 0.32}, "H1": {"Vzz_1e21_V_per_m2": 2.9, "asymmetry": 0.07, "isotope": "2H", "quadrupole_coupling_size_MHz": 0.201, "highest_NQR_line_MHz": 0.154}, "H2": {"Vzz_1e21_V_per_m2": 2.92, "asymmetry": 0.09, "isotope": "2H", "quadrupole_coupling_size_MHz": 0.201, "highest_NQR_line_MHz": 0.156}, "H3": {"Vzz_1e21_V_per_m2": 2.91, "asymmetry": 0.07, "isotope": "2H", "quadrupole_coupling_size_MHz": 0.201, "highest_NQR_line_MHz": 0.154}, "H4": {"Vzz_1e21_V_per_m2": 2.94, "asymmetry": 0.18, "isotope": "2H", "quadrupole_coupling_size_MHz": 0.203, "highest_NQR_line_MHz": 0.162}, "H5": {"Vzz_1e21_V_per_m2": 2.71, "asymmetry": 0.08, "isotope": "2H", "quadrupole_coupling_size_MHz": 0.187, "highest_NQR_line_MHz": 0.144}, "H6": {"Vzz_1e21_V_per_m2": 2.79, "asymmetry": 0.08, "isotope": "2H", "quadrupole_coupling_size_MHz": 0.193, "highest_NQR_line_MHz": 0.149}, "H7": {"Vzz_1e21_V_per_m2": 2.9, "asymmetry": 0.09, "isotope": "2H", "quadrupole_coupling_size_MHz": 0.2, "highest_NQR_line_MHz": 0.155}, "H8": {"Vzz_1e21_V_per_m2": 2.7, "asymmetry": 0.09, "isotope": "2H", "quadrupole_coupling_size_MHz": 0.187, "highest_NQR_line_MHz": 0.144}, "H9": {"Vzz_1e21_V_per_m2": 2.81, "asymmetry": 0.07, "isotope": "2H", "quadrupole_coupling_size_MHz": 0.194, "highest_NQR_line_MHz": 0.149}, "H10": {"Vzz_1e21_V_per_m2": 2.6, "asymmetry": 0.22, "isotope": "2H", "quadrupole_coupling_size_MHz": 0.18, "highest_NQR_line_MHz": 0.145}, "H11": {"Vzz_1e21_V_per_m2": 2.78, "asymmetry": 0.09, "isotope": "2H", "quadrupole_coupling_size_MHz": 0.192, "highest_NQR_line_MHz": 0.148}, "O1": {"Vzz_1e21_V_per_m2": 11.9, "asymmetry": 0.3, "isotope": "17O", "quadrupole_coupling_size_MHz": 7.4, "highest_NQR_line_MHz": 2.18}, "O2": {"Vzz_1e21_V_per_m2": 16.9, "asymmetry": 0.63, "isotope": "17O", "quadrupole_coupling_size_MHz": 10.5, "highest_NQR_line_MHz": 2.95}, "O3": {"Vzz_1e21_V_per_m2": 11.7, "asymmetry": 0.26, "isotope": "17O", "quadrupole_coupling_size_MHz": 7.25, "highest_NQR_line_MHz": 2.15}, "O4": {"Vzz_1e21_V_per_m2": 12.0, "asymmetry": 0.16, "isotope": "17O", "quadrupole_coupling_size_MHz": 7.4, "highest_NQR_line_MHz": 2.21}, "N1": {"Vzz_1e21_V_per_m2": 7.36, "asymmetry": 0.83, "Vzz_axis": "towards a neighbouring N", "isotope": "14N", "quadrupole_coupling_size_MHz": 3.64, "highest_NQR_line_MHz": 3.49}, "N2": {"Vzz_1e21_V_per_m2": 7.64, "asymmetry": 0.89, "Vzz_axis": "towards a neighbouring N", "isotope": "14N", "quadrupole_coupling_size_MHz": 3.78, "highest_NQR_line_MHz": 3.68}, "S": {"Vzz_1e21_V_per_m2": 1.96, "asymmetry": 0.52, "isotope": "33S", "quadrupole_coupling_size_MHz": 3.29, "highest_NQR_line_MHz": 1.72}, "F1": {"Vzz_1e21_V_per_m2": 27.4, "asymmetry": 0.01}, "F2": {"Vzz_1e21_V_per_m2": 27.3, "asymmetry": 0.01}, "F3": {"Vzz_1e21_V_per_m2": 27.5, "asymmetry": 0.0}}}, "structure": {"cell": {"a": 5.932, "b": 10.158, "c": 11.248, "alpha": 75.42, "beta": 86.46, "gamma": 91.06}, "sites": [["C", "2i", -0.0022, 0.1555, 0.311], ["C", "2i", 0.0697, 0.9824, 0.6531], ["C", "2i", 0.0653, 0.9213, 0.3105], ["C", "2i", 0.1425, 0.8471, 0.994], ["C", "2i", 0.1959, 0.1971, 0.2396], ["C", "2i", 0.2644, 0.9642, 0.2389], ["C", "2i", 0.3085, 0.9367, 0.9255], ["C", "2i", 0.3523, 0.1495, 0.5561], ["C", "2i", 0.3547, 0.4755, 0.6642], ["C", "2i", 0.3334, 0.1017, 0.2024], ["C", "2i", 0.4587, 0.8582, 0.8738], ["H", "2i", -0.0043, 0.8611, 0.0501], ["H", "2i", 0.0164, 0.8143, 0.3367], ["H", "2i", 0.11, 0.7713, 0.661], ["H", "2i", 0.1043, 0.6323, 0.026], ["H", "2i", 0.2416, 0.2168, 0.496], ["H", "2i", 0.2417, 0.3049, 0.2124], ["H", "2i", 0.3232, 0.0449, 0.9149], ["H", "2i", 0.3686, 0.1831, 0.6401], ["H", "2i", 0.3674, 0.8888, 0.2109], ["H", "2i", 0.443, 0.64, 0.896], ["H", "2i", 0.517, 0.1489, 0.5086], ["O", "2i", 0.119, 0.4752, 0.8689], ["O", "2i", 0.2676, 0.012, 0.5853], ["O", "2i", 0.3372, 0.2739, 0.8606], ["O", "2i", 0.5297, 0.4882, 0.8655], ["N", "2i", 0.1885, 0.7223, 0.9834], ["N", "2i", 0.3778, 0.7286, 0.9106], ["S", "2i", 0.3312, 0.4207, 0.8337], ["F", "2i", 0.1753, 0.4325, 0.6163], ["F", "2i", 0.3713, 0.6115, 0.626], ["F", "2i", 0.4595, 0.5747, 0.379]], "relaxed_in": "r²SCAN+rVV10", "starting_structure": "a measured one from the Crystallography Open Database"}, "ground_state": {"method": "r²SCAN+rVV10", "program": "dft", "energy_above_hull_meV_per_atom": 292, "magnetic_order": "none"}, "notes_on_the_results": {"notes": ["By Löwdin's projections, N1's p orbital along the axis of Vzz holds 1.05 electrons, and the two across it 1.40 each on average; N2's p orbital along the axis of Vzz holds 1.05 electrons, and the two across it 1.41 each on average. These counts move charge from anions to cations, so they compare only between sites with like neighbours, and to about 0.03 electron. In our tests such counts followed large changes of a gradient, but not always those of about 10%.", "Where the asymmetry is near 1, Vzz's sign and axis say little.", "The remaining notes are on the crystal's structure and ground state.", "Its volume ends 10% smaller and its cell's a ends 6% shorter than in the measured structure from which it began. The calculation leaves out thermal and zero-point expansion."]}, "run_times": {"this_property": ["r²SCAN+rVV10 single point with electric field gradients (64 atoms, 72 k-points): 27 s on 16 vCPUs (AMD EPYC).", "r²SCAN+rVV10 single point (64 atoms, 72 k-points): 53 s on 16 vCPUs (AMD EPYC).", "Together these used 21 vCPU-minutes."]}}